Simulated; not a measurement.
{"formula": "C12H22CdN4O14", "space_group": "P-1", "property": "electric field gradients and quadrupole couplings", "method": {"name": "r²SCAN+rVV10", "program": "dft", "known_error": "In our tests on 74 crystals, 83 quadrupole couplings of various elements lay typically 10% from the measured ones, and within 25% four times in five, though small ones can be far off."}, "notes": ["The gradients are for atoms at rest. Vzz is the tensor's principal value of largest size. A coupling is the size of eQVzz/h, for the isotope's tabulated quadrupole moment Q (Stone, IAEA, INDC(NDS)-0833, 2021). A site's number counts its element's sites in the structure's order.", "Our tests had no ²H, and no ¹⁴N in a molecule. Where water or a CH₃, NH₃ or NH₄ group turns, a measured coupling is an average, and can be far smaller.", "The remaining notes are on the crystal's structure and ground state.", "In a crystal of molecules, the gap in r²SCAN+rVV10 was typically 35 to 45% narrower than by G₀W₀ in our tests."], "caution": "Some of these results are doubtful; see the notes after them.", "structure": {"cell": {"a": 6.771, "b": 8.709, "c": 9.583, "alpha": 63.85, "beta": 78.47, "gamma": 67.43}, "sites": [["N", "2i", 0.1414, 0.0774, 0.7477], ["N", "2i", 0.2443, 0.1762, 0.5009], ["H", "2i", 0.054, 0.432, 0.7006], ["H", "2i", 0.1971, 0.4828, 0.5174], ["H", "2i", 0.2376, 0.7127, 0.5909], ["H", "2i", 0.1885, 0.2954, 0.0339], ["H", "2i", 0.2454, 0.4579, 0.9039], ["H", "2i", 0.285, 0.2645, 0.3928], ["H", "2i", 0.3363, 0.3477, 0.6907], ["H", "2i", 0.3509, 0.8809, 0.18], ["H", "2i", 0.3322, 0.4123, 0.1394], ["H", "2i", 0.3274, 0.5542, 0.2003], ["H", "2i", 0.4651, 0.7831, 0.0637], ["Cd", "1a", 0, 0, 0], ["C", "2i", 0.1194, 0.7819, 0.7986], ["C", "2i", 0.1702, 0.9478, 0.695], ["C", "2i", 0.189, 0.2135, 0.6285], ["C", "2i", 0.1926, 0.3789, 0.634], ["C", "2i", 0.2357, 1.0076, 0.5392], ["C", "2i", 0.2911, 0.9261, 0.4254], ["O", "2i", 0.0469, 0.765, 0.9346], ["O", "2i", 0.1472, 0.664, 0.747], ["O", "2i", 0.2903, 0.7602, 0.4746], ["O", "2i", 0.328, 0.8247, 0.1182], ["O", "2i", 0.305, 0.3457, -0.0051], ["O", "2i", 0.3385, 0.0102, 0.2891], ["O", "2i", 0.3562, 0.426, 0.2304]], "relaxed_in": "r²SCAN+rVV10", "starting_structure": "a measured one from the Crystallography Open Database"}, "values": {"sites": {"N1": {"Vzz_1e21_V_per_m2": -5.39, "asymmetry": 0.47, "Vzz_axis": "at 52° to its shortest bond (to C)", "isotope": "14N", "quadrupole_coupling_size_MHz": 2.66, "highest_NQR_line_MHz": 2.31}, "N2": {"Vzz_1e21_V_per_m2": 3.28, "asymmetry": 0.99, "isotope": "14N", "quadrupole_coupling_size_MHz": 1.62, "highest_NQR_line_MHz": 1.62}, "H1": {"Vzz_1e21_V_per_m2": 2.73, "asymmetry": 0.03, "isotope": "2H", "quadrupole_coupling_size_MHz": 0.189, "highest_NQR_line_MHz": 0.143}, "H2": {"Vzz_1e21_V_per_m2": 2.8, "asymmetry": 0.05, "isotope": "2H", "quadrupole_coupling_size_MHz": 0.193, "highest_NQR_line_MHz": 0.147}, "H3": {"Vzz_1e21_V_per_m2": 1.51, "asymmetry": 0.33, "isotope": "2H", "quadrupole_coupling_size_MHz": 0.105, "highest_NQR_line_MHz": 0.087}, "H4": {"Vzz_1e21_V_per_m2": 3.58, "asymmetry": 0.09, "isotope": "2H", "quadrupole_coupling_size_MHz": 0.247, "highest_NQR_line_MHz": 0.191}, "H5": {"Vzz_1e21_V_per_m2": 3.36, "asymmetry": 0.1, "isotope": "2H", "quadrupole_coupling_size_MHz": 0.232, "highest_NQR_line_MHz": 0.18}, "H6": {"Vzz_1e21_V_per_m2": 2.36, "asymmetry": 0.16, "isotope": "2H", "quadrupole_coupling_size_MHz": 0.163, "highest_NQR_line_MHz": 0.129}, "H7": {"Vzz_1e21_V_per_m2": 2.76, "asymmetry": 0.04, "isotope": "2H", "quadrupole_coupling_size_MHz": 0.191, "highest_NQR_line_MHz": 0.145}, "H8": {"Vzz_1e21_V_per_m2": 3.36, "asymmetry": 0.12, "isotope": "2H", "quadrupole_coupling_size_MHz": 0.232, "highest_NQR_line_MHz": 0.181}, "H9": {"Vzz_1e21_V_per_m2": 3.34, "asymmetry": 0.14, "isotope": "2H", "quadrupole_coupling_size_MHz": 0.231, "highest_NQR_line_MHz": 0.181}, "H10": {"Vzz_1e21_V_per_m2": 4.04, "asymmetry": 0.1, "isotope": "2H", "quadrupole_coupling_size_MHz": 0.279, "highest_NQR_line_MHz": 0.217}, "H11": {"Vzz_1e21_V_per_m2": 3.0, "asymmetry": 0.13, "isotope": "2H", "quadrupole_coupling_size_MHz": 0.207, "highest_NQR_line_MHz": 0.162}, "Cd": {"Vzz_1e21_V_per_m2": -8.59, "asymmetry": 0.63}, "C1": {"Vzz_1e21_V_per_m2": 3.58, "asymmetry": 0.26}, "C2": {"Vzz_1e21_V_per_m2": -1.47, "asymmetry": 0.45}, "C3": {"Vzz_1e21_V_per_m2": -2.32, "asymmetry": 0.55}, "C4": {"Vzz_1e21_V_per_m2": 1.24, "asymmetry": 0.24}, "C5": {"Vzz_1e21_V_per_m2": -1.66, "asymmetry": 0.8}, "C6": {"Vzz_1e21_V_per_m2": 3.18, "asymmetry": 0.64}, "O1": {"Vzz_1e21_V_per_m2": -11.2, "asymmetry": 0.78, "isotope": "17O", "quadrupole_coupling_size_MHz": 6.91, "highest_NQR_line_MHz": 1.89}, "O2": {"Vzz_1e21_V_per_m2": -10.4, "asymmetry": 0.88, "isotope": "17O", "quadrupole_coupling_size_MHz": 6.46, "highest_NQR_line_MHz": 1.74}, "O3": {"Vzz_1e21_V_per_m2": 11.9, "asymmetry": 0.09, "isotope": "17O", "quadrupole_coupling_size_MHz": 7.39, "highest_NQR_line_MHz": 2.21}, "O4": {"Vzz_1e21_V_per_m2": -12.1, "asymmetry": 0.81, "isotope": "17O", "quadrupole_coupling_size_MHz": 7.5, "highest_NQR_line_MHz": 2.04}, "O5": {"Vzz_1e21_V_per_m2": -12.0, "asymmetry": 0.86, "isotope": "17O", "quadrupole_coupling_size_MHz": 7.42, "highest_NQR_line_MHz": 2.01}, "O6": {"Vzz_1e21_V_per_m2": -13.4, "asymmetry": 0.29, "isotope": "17O", "quadrupole_coupling_size_MHz": 8.31, "highest_NQR_line_MHz": 2.45}, "O7": {"Vzz_1e21_V_per_m2": -14.2, "asymmetry": 0.82, "isotope": "17O", "quadrupole_coupling_size_MHz": 8.81, "highest_NQR_line_MHz": 2.4}}}, "ground_state": {"method": "r²SCAN+rVV10", "program": "dft", "energy_above_hull_meV_per_atom": 100, "magnetic_order": "none"}, "notes_on_the_results": {"notes": ["By Löwdin's projections, N1's p orbital along the axis of Vzz holds 1.56 electrons, and the two across it 1.22 each on average; N2's p orbital along the axis of Vzz holds 1.18 electrons, and the two across it 1.39 each on average. These counts move charge from anions to cations, so they compare only between sites with like neighbours, and to about 0.03 electron. In our tests such counts followed large changes of a gradient, but not always those of about 10%.", "Where the asymmetry is near 1, Vzz's sign and axis say little.", "The remaining notes are on the crystal's structure and ground state.", "Its volume ends 8% smaller than in the measured structure from which it began. The calculation leaves out thermal and zero-point expansion."]}, "run_times": {"this_property": ["r²SCAN+rVV10 single point with electric field gradients (53 atoms, 100 k-points): 33 s on 16 vCPUs (AMD EPYC).", "r²SCAN+rVV10 single point (53 atoms, 100 k-points): 38 s on 16 vCPUs (AMD EPYC).", "Together these used 19 vCPU-minutes."]}}